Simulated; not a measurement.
{"series": "A free film of a compound in the phase polar orthorhombic (Pca2₁) with (101) faces, 8 layers of cations thick, at its crystal's own lattice, with 3 × (H2O taken up) on each face of the cell", "what_changes": "the compound", "about": "These values are gathered from the members' own records, and the series may have further members that aren't given here. A pair of members is compared in the methods that have both. The methods disagree on it if two put it in opposite orders, each by more than any stated margin, and it's otherwise too close to tell if one is within that margin. Signs are counted likewise. A percentage is null where the mean size is within the margin. Agreement between methods doesn't show that they're right.", "quantities": [{"quantity": "the film's energy over the compound's usual crystal, against free H2O at 0 K, in meV per cation", "methods_and_checks": ["Single points, in VASP unless another code is named, on r²SCAN+rVV10 structures that the learned potential PET-MAD searched, at 0 K with static nuclei. One-shot HSE06 is HSE06's energy and levels on r²SCAN+rVV10's orbitals, without self-consistency. r²SCAN+rVV10's adsorption energies of water, with no vibrations, against 10 heats measured on oxides' powders: 39% off on average (our mark is 25%), and 10 are too large in size; the changes between them are 59% off (mark 50%), and 26 of 33 go the right way. This missed our marks. r²SCAN+rVV10's adsorption energies of water and ammonia, with no vibrations, against 6 from thermal desorption off single faces of TiO2 and MgO: 24% off on average (our mark is 25%), and 5 are too large in size; the changes between them are 40% off (mark 50%), and 6 of 6 go the right way. This met our marks. r²SCAN+rVV10's surface energies with water, against 7 measured on powders: 62% off on average (our mark is 25%), and 0 are too large in size; the changes between them are 92% off (mark 50%), and 13 of 17 go the right way. This missed our marks. A search with twice the effort, from another seed, found a lower form, by over 0.02 J/m², in 3 of 34 films with an ending or moved ions that keep their phase. The largest gain was 0.09 J/m², or 8% of their mean surface energy. The records give the forms so found, but a film with no such start may have missed as much."], "members": [{"member": "HfO2", "note": "A film that we count as having left this phase is 0.35 J/m² lower in r²SCAN+rVV10. Its faces have over 11 μC/cm² of uncancelled charge. Any faces with which it leaves its phase are passed over, so its faces needn't be those that it has at other thicknesses. The bare film that its change counts from is only metastable, 0.27 J/m² over one that has left the phase, in r²SCAN+rVV10.", "r²SCAN+rVV10": 73.2, "r²SCAN": 69.9, "PBEsol": 52.5, "LDA": -38.2, "one-shot HSE06": 104.4}, {"member": "ZrO2", "note": "A film that we count as having left this phase is 0.31 J/m² lower in r²SCAN+rVV10. Its faces have over 11 μC/cm² of uncancelled charge. Any faces with which it leaves its phase are passed over, so its faces needn't be those that it has at other thicknesses. The bare film that its change counts from is only metastable, 0.24 J/m² over one that has left the phase, in r²SCAN+rVV10.", "r²SCAN+rVV10": 51.0, "r²SCAN": 49.0, "PBEsol": 37.8, "LDA": -53.0, "one-shot HSE06": 86.2}, {"member": "Hf0.5Zr0.5O2", "note": "A film that we count as having left this phase is 0.30 J/m² lower in r²SCAN+rVV10. Its faces have over 11 μC/cm² of uncancelled charge. Any faces with which it leaves its phase are passed over, so its faces needn't be those that it has at other thicknesses. The bare film that its change counts from is only metastable, 0.21 J/m² over one that has left the phase, in r²SCAN+rVV10. Some of its molecules are on no cation, and its levels depend on how those are turned, so they aren't compared.", "r²SCAN+rVV10": 53.0, "r²SCAN": 46.2, "PBEsol": 35.2, "LDA": -45.7, "one-shot HSE06": 76.5}], "agreement": {"margin": 3.0, "all methods": {"on_each_member's_sign": {"agree": 0, "disagree": 3}, "on_each_pair's_order": {"agree": 2, "disagree": 1}}, "r²SCAN against r²SCAN+rVV10": {"on_each_member's_sign": {"agree": 3, "disagree": 0}, "on_each_pair's_order": {"agree": 2, "disagree": 0, "too_close_to_tell": 1}, "mean_difference": -4.03, "mean_absolute_difference_as_percent_of_the_mean_size": 6.8, "mean_absolute_difference_in_changes_between_members_as_percent_of_their_mean_size": 21.6}, "PBEsol against r²SCAN+rVV10": {"on_each_member's_sign": {"agree": 3, "disagree": 0}, "on_each_pair's_order": {"agree": 2, "disagree": 0, "too_close_to_tell": 1}, "mean_difference": -17.2, "mean_absolute_difference_as_percent_of_the_mean_size": 29.2, "mean_absolute_difference_in_changes_between_members_as_percent_of_their_mean_size": 33.8}, "LDA against r²SCAN+rVV10": {"on_each_member's_sign": {"agree": 0, "disagree": 3}, "on_each_pair's_order": {"agree": 2, "disagree": 0, "too_close_to_tell": 1}, "mean_difference": -105.0, "mean_absolute_difference_as_percent_of_the_mean_size": 177.3, "mean_absolute_difference_in_changes_between_members_as_percent_of_their_mean_size": 57.2}, "one-shot HSE06 against r²SCAN+rVV10": {"on_each_member's_sign": {"agree": 3, "disagree": 0}, "on_each_pair's_order": {"agree": 2, "disagree": 0, "too_close_to_tell": 1}, "mean_difference": 30.0, "mean_absolute_difference_as_percent_of_the_mean_size": 50.7, "mean_absolute_difference_in_changes_between_members_as_percent_of_their_mean_size": 52.7}}}, {"quantity": "the film's gap, in eV", "methods_and_checks": ["Single points, in VASP unless another code is named, on r²SCAN+rVV10 structures that the learned potential PET-MAD searched, at 0 K with static nuclei. One-shot HSE06 is HSE06's energy and levels on r²SCAN+rVV10's orbitals, without self-consistency. The crystals' ionisation energies in HSE06, one-shot or self-consistent, against 9 from photoemission on oxides and GaN: 7% off on average (our mark is 10%), and 3 are too large in size; the changes between them are 71% off (mark 50%), and 24 of 27 go the right way. This missed our marks. A search with twice the effort, from another seed, found a lower form, by over 0.02 J/m², in 3 of 34 films with an ending or moved ions that keep their phase. The largest gain was 0.09 J/m², or 8% of their mean surface energy. The records give the forms so found, but a film with no such start may have missed as much. With hydrogen on the faces, the levels depend on which of several nearly tied arrangements is lowest. In 33 of our first 94 watered films with several forms, those within 0.1 eV of each other differed by over 0.5 eV in the vacuum's step, and by up to 1.9 eV, or 30% of an ionisation energy. One-shot gaps are wider than self-consistent ones by 10% in TiO2, 32% in CeO2, and within 5% of them in our other compounds that had both."], "members": [{"member": "HfO2", "note": "A film that we count as having left this phase is 0.35 J/m² lower in r²SCAN+rVV10. Its faces have over 11 μC/cm² of uncancelled charge. Any faces with which it leaves its phase are passed over, so its faces needn't be those that it has at other thicknesses. The bare film that its change counts from is only metastable, 0.27 J/m² over one that has left the phase, in r²SCAN+rVV10.", "r²SCAN+rVV10": 3.2, "one-shot HSE06": 4.15}, {"member": "ZrO2", "note": "A film that we count as having left this phase is 0.31 J/m² lower in r²SCAN+rVV10. Its faces have over 11 μC/cm² of uncancelled charge. Any faces with which it leaves its phase are passed over, so its faces needn't be those that it has at other thicknesses. The bare film that its change counts from is only metastable, 0.24 J/m² over one that has left the phase, in r²SCAN+rVV10.", "r²SCAN+rVV10": 3.0, "one-shot HSE06": 4.29}, {"member": "Hf0.5Zr0.5O2", "note": "A film that we count as having left this phase is 0.30 J/m² lower in r²SCAN+rVV10. Its faces have over 11 μC/cm² of uncancelled charge. Any faces with which it leaves its phase are passed over, so its faces needn't be those that it has at other thicknesses. The bare film that its change counts from is only metastable, 0.21 J/m² over one that has left the phase, in r²SCAN+rVV10. Some of its molecules are on no cation, and its levels depend on how those are turned, so they aren't compared."}], "agreement": {"margin": 0.05, "one-shot HSE06 against r²SCAN+rVV10": {"on_each_member's_sign": {"agree": 2, "disagree": 0}, "on_each_pair's_order": {"agree": 0, "disagree": 1}, "mean_difference": 1.12, "mean_absolute_difference_as_percent_of_the_mean_size": 36.1, "mean_absolute_difference_in_changes_between_members_as_percent_of_their_mean_size": 170.0}}}, {"quantity": "the energy of the change from the bare film, against free H2O at 0 K, in eV for each (H2O taken up)", "methods_and_checks": ["Single points, in VASP unless another code is named, on r²SCAN+rVV10 structures that the learned potential PET-MAD searched, at 0 K with static nuclei. One-shot HSE06 is HSE06's energy and levels on r²SCAN+rVV10's orbitals, without self-consistency. r²SCAN+rVV10's adsorption energies of water, with no vibrations, against 10 heats measured on oxides' powders: 39% off on average (our mark is 25%), and 10 are too large in size; the changes between them are 59% off (mark 50%), and 26 of 33 go the right way. This missed our marks. r²SCAN+rVV10's adsorption energies of water and ammonia, with no vibrations, against 6 from thermal desorption off single faces of TiO2 and MgO: 24% off on average (our mark is 25%), and 5 are too large in size; the changes between them are 40% off (mark 50%), and 6 of 6 go the right way. This met our marks. r²SCAN+rVV10's surface energies with water, against 7 measured on powders: 62% off on average (our mark is 25%), and 0 are too large in size; the changes between them are 92% off (mark 50%), and 13 of 17 go the right way. This missed our marks. A search with twice the effort, from another seed, found a lower form, by over 0.02 J/m², in 3 of 34 films with an ending or moved ions that keep their phase. The largest gain was 0.09 J/m², or 8% of their mean surface energy. The records give the forms so found, but a film with no such start may have missed as much."], "members": [{"member": "HfO2", "note": "A film that we count as having left this phase is 0.35 J/m² lower in r²SCAN+rVV10. Its faces have over 11 μC/cm² of uncancelled charge. Any faces with which it leaves its phase are passed over, so its faces needn't be those that it has at other thicknesses. The bare film that its change counts from is only metastable, 0.27 J/m² over one that has left the phase, in r²SCAN+rVV10.", "r²SCAN+rVV10": -1.718, "r²SCAN": -1.567, "PBEsol": -1.511, "LDA": -1.902, "one-shot HSE06": -1.376}, {"member": "ZrO2", "note": "A film that we count as having left this phase is 0.31 J/m² lower in r²SCAN+rVV10. Its faces have over 11 μC/cm² of uncancelled charge. Any faces with which it leaves its phase are passed over, so its faces needn't be those that it has at other thicknesses. The bare film that its change counts from is only metastable, 0.24 J/m² over one that has left the phase, in r²SCAN+rVV10.", "r²SCAN+rVV10": -1.61, "r²SCAN": -1.469, "PBEsol": -1.415, "LDA": -1.809, "one-shot HSE06": -1.31}, {"member": "Hf0.5Zr0.5O2", "note": "A film that we count as having left this phase is 0.30 J/m² lower in r²SCAN+rVV10. Its faces have over 11 μC/cm² of uncancelled charge. Any faces with which it leaves its phase are passed over, so its faces needn't be those that it has at other thicknesses. The bare film that its change counts from is only metastable, 0.21 J/m² over one that has left the phase, in r²SCAN+rVV10. Some of its molecules are on no cation, and its levels depend on how those are turned, so they aren't compared.", "r²SCAN+rVV10": -1.652, "r²SCAN": -1.516, "PBEsol": -1.456, "LDA": -1.811, "one-shot HSE06": -1.353}], "agreement": {"margin": 0.03, "all methods": {"on_each_member's_sign": {"agree": 3, "disagree": 0}, "on_each_pair's_order": {"agree": 1, "disagree": 0, "too_close_to_tell": 2}}, "r²SCAN against r²SCAN+rVV10": {"on_each_member's_sign": {"agree": 3, "disagree": 0}, "on_each_pair's_order": {"agree": 3, "disagree": 0}, "mean_difference": 0.143, "mean_absolute_difference_as_percent_of_the_mean_size": 8.6, "mean_absolute_difference_in_changes_between_members_as_percent_of_their_mean_size": 13.9}, "PBEsol against r²SCAN+rVV10": {"on_each_member's_sign": {"agree": 3, "disagree": 0}, "on_each_pair's_order": {"agree": 3, "disagree": 0}, "mean_difference": 0.199, "mean_absolute_difference_as_percent_of_the_mean_size": 12.0, "mean_absolute_difference_in_changes_between_members_as_percent_of_their_mean_size": 11.1}, "LDA against r²SCAN+rVV10": {"on_each_member's_sign": {"agree": 3, "disagree": 0}, "on_each_pair's_order": {"agree": 2, "disagree": 0, "too_close_to_tell": 1}, "mean_difference": -0.181, "mean_absolute_difference_as_percent_of_the_mean_size": 10.9, "mean_absolute_difference_in_changes_between_members_as_percent_of_their_mean_size": 37.0}, "one-shot HSE06 against r²SCAN+rVV10": {"on_each_member's_sign": {"agree": 3, "disagree": 0}, "on_each_pair's_order": {"agree": 2, "disagree": 0, "too_close_to_tell": 1}, "mean_difference": 0.314, "mean_absolute_difference_as_percent_of_the_mean_size": 18.9, "mean_absolute_difference_in_changes_between_members_as_percent_of_their_mean_size": 39.8}}}, {"quantity": "the vacuum's level beside the polarisation's negative face, over that beside its positive one, in eV", "methods_and_checks": ["Single points, in VASP unless another code is named, on r²SCAN+rVV10 structures that the learned potential PET-MAD searched, at 0 K with static nuclei. One-shot HSE06 is HSE06's energy and levels on r²SCAN+rVV10's orbitals, without self-consistency. It hasn't been checked against measurements. A search with twice the effort, from another seed, found a lower form, by over 0.02 J/m², in 3 of 34 films with an ending or moved ions that keep their phase. The largest gain was 0.09 J/m², or 8% of their mean surface energy. The records give the forms so found, but a film with no such start may have missed as much. With hydrogen on the faces, the levels depend on which of several nearly tied arrangements is lowest. In 33 of our first 94 watered films with several forms, those within 0.1 eV of each other differed by over 0.5 eV in the vacuum's step, and by up to 1.9 eV, or 30% of an ionisation energy."], "members": [{"member": "HfO2", "note": "A film that we count as having left this phase is 0.35 J/m² lower in r²SCAN+rVV10. Its faces have over 11 μC/cm² of uncancelled charge. Any faces with which it leaves its phase are passed over, so its faces needn't be those that it has at other thicknesses. The bare film that its change counts from is only metastable, 0.27 J/m² over one that has left the phase, in r²SCAN+rVV10.", "r²SCAN+rVV10": 2.8, "r²SCAN": 2.81, "PBEsol": 2.59, "LDA": 2.6}, {"member": "ZrO2", "note": "A film that we count as having left this phase is 0.31 J/m² lower in r²SCAN+rVV10. Its faces have over 11 μC/cm² of uncancelled charge. Any faces with which it leaves its phase are passed over, so its faces needn't be those that it has at other thicknesses. The bare film that its change counts from is only metastable, 0.24 J/m² over one that has left the phase, in r²SCAN+rVV10.", "r²SCAN+rVV10": 2.38, "r²SCAN": 2.37, "PBEsol": 2.2, "LDA": 2.24}], "agreement": {"margin": 0.05, "all methods": {"on_each_member's_sign": {"agree": 2, "disagree": 0}, "on_each_pair's_order": {"agree": 1, "disagree": 0}}, "r²SCAN against r²SCAN+rVV10": {"on_each_member's_sign": {"agree": 2, "disagree": 0}, "on_each_pair's_order": {"agree": 1, "disagree": 0}, "mean_difference": 0.0, "mean_absolute_difference_as_percent_of_the_mean_size": 0.4, "mean_absolute_difference_in_changes_between_members_as_percent_of_their_mean_size": 4.8}, "PBEsol against r²SCAN+rVV10": {"on_each_member's_sign": {"agree": 2, "disagree": 0}, "on_each_pair's_order": {"agree": 1, "disagree": 0}, "mean_difference": -0.195, "mean_absolute_difference_as_percent_of_the_mean_size": 7.5, "mean_absolute_difference_in_changes_between_members_as_percent_of_their_mean_size": 7.1}, "LDA against r²SCAN+rVV10": {"on_each_member's_sign": {"agree": 2, "disagree": 0}, "on_each_pair's_order": {"agree": 1, "disagree": 0}, "mean_difference": -0.17, "mean_absolute_difference_as_percent_of_the_mean_size": 6.6, "mean_absolute_difference_in_changes_between_members_as_percent_of_their_mean_size": 14.3}}}, {"quantity": "the polar shift in the film's middle, as a percentage of the crystal's", "methods_and_checks": ["Single points, in VASP unless another code is named, on r²SCAN+rVV10 structures that the learned potential PET-MAD searched, at 0 K with static nuclei. One-shot HSE06 is HSE06's energy and levels on r²SCAN+rVV10's orbitals, without self-consistency. It hasn't been checked against measurements. A search with twice the effort, from another seed, found a lower form, by over 0.02 J/m², in 3 of 34 films with an ending or moved ions that keep their phase. The largest gain was 0.09 J/m², or 8% of their mean surface energy. The records give the forms so found, but a film with no such start may have missed as much. With hydrogen on the faces, the levels depend on which of several nearly tied arrangements is lowest. In 33 of our first 94 watered films with several forms, those within 0.1 eV of each other differed by over 0.5 eV in the vacuum's step, and by up to 1.9 eV, or 30% of an ionisation energy."], "members": [{"member": "HfO2", "note": "A film that we count as having left this phase is 0.35 J/m² lower in r²SCAN+rVV10. Its faces have over 11 μC/cm² of uncancelled charge. Any faces with which it leaves its phase are passed over, so its faces needn't be those that it has at other thicknesses. The bare film that its change counts from is only metastable, 0.27 J/m² over one that has left the phase, in r²SCAN+rVV10.", "r²SCAN+rVV10": 61.0}, {"member": "ZrO2", "note": "A film that we count as having left this phase is 0.31 J/m² lower in r²SCAN+rVV10. Its faces have over 11 μC/cm² of uncancelled charge. Any faces with which it leaves its phase are passed over, so its faces needn't be those that it has at other thicknesses. The bare film that its change counts from is only metastable, 0.24 J/m² over one that has left the phase, in r²SCAN+rVV10.", "r²SCAN+rVV10": 58.0}, {"member": "Hf0.5Zr0.5O2", "note": "A film that we count as having left this phase is 0.30 J/m² lower in r²SCAN+rVV10. Its faces have over 11 μC/cm² of uncancelled charge. Any faces with which it leaves its phase are passed over, so its faces needn't be those that it has at other thicknesses. The bare film that its change counts from is only metastable, 0.21 J/m² over one that has left the phase, in r²SCAN+rVV10. Some of its molecules are on no cation, and its levels depend on how those are turned, so they aren't compared.", "r²SCAN+rVV10": 55.0}]}]}